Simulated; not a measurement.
{"formula": "Ir5Ga2Si", "space_group": "Pbam", "property": "relaxed structure and formation energy", "method": {"name": "r²SCAN", "program": "our DFT code", "known_error": "On alloys and other crystals with few anions or none in our tests, it missed measured formation enthalpies by 0.05 eV per atom and volumes by 1.5% on average. Its competing phases and elements may have used any of our builds. Put on one zero, their energies agreed within 0.13 meV per atom in nine of ten, but about one magnetic run in fifty ended in another state."}, "notes": ["A learned potential took the relaxation's first steps, and DFT finished it. No distortion of lower symmetry was looked for, except any that an order of spins or orbitals brings, so the crystal may be unstable against one.", "The values with spin–orbit coupling rest on a further run, with no atom moved. All the others leave it out. In our tests on six compounds, our DFT code and VASP differed by 0.01 eV per atom on average in the coupling's effect on the formation energy.", "The hull is built from a list of measured and predicted phases of these elements, in the same method. Most of those were relaxed by a learned potential and then loosely by DFT, which in a few left the potential's cell as it was.", "In our tests the cohesive energies of 22 transition metals missed by 0.4 eV per atom on average, and a compound carries its elements' errors in proportion.", "The states at the Fermi level are averaged over about 0.1 eV.", "A label such as Ir1 counts that element's sites, in the structure's order.", "The formation energy is relative to fcc Ir, α-Ga and diamond Si.", "Our list of phases has no other structure of this formula, so none was compared."], "values": {"formation_energy_eV_per_atom": -0.421, "energy_above_hull_meV_per_atom": 12, "cohesive_energy_eV_per_atom": 6.17, "band_gap_eV": 0.0, "states_at_fermi_level_per_eV_per_atom": 0.29, "unenhanced_sommerfeld_coefficient_mJ_per_K2_per_mol_of_atoms": 0.68, "density_g_per_cm3": 17.0, "volume_Å3_per_atom": 13.78, "magnetic_order": "none", "formation_energy_with_spin_orbit_eV_per_atom": -0.391, "band_gap_with_spin_orbit_eV": 0.0, "states_at_fermi_level_with_spin_orbit_per_eV_per_atom": 0.31, "dimensions_of_bonding": 3, "is_polar": false, "nearest_neighbours_Å": {"Ir–Si": 2.39, "Ir–Ga": 2.52}, "neighbours": {"Ir1": "4 Ga at 2.59 Å, 2 Si at 2.64 Å and 8 Ir (2 at 2.91, 4 at 2.92 and 2 at 2.98 Å)", "Ir2": "1 Si at 2.39 Å, 4 Ga (2 at 2.52 and 2 at 2.87 Å) and 8 Ir at 2.70 to 2.98 Å", "Ir3": "2 Si at 2.47 Å, 4 Ga at 2.52 to 2.81 Å and 7 Ir at 2.78 to 2.92 Å", "Ga": "10 Ir at 2.52 to 2.87 Å", "Si": "8 Ir (2 at 2.39, 4 at 2.47 and 2 at 2.64 Å) [cube]"}, "shortest_distances_of_other_pairs_Å": {"Ga–Si": 3.15, "Ga–Ga": 3.18}, "lowest_mixture_of_other_formulas": [{"formula": "IrGa", "space_group": "C2/m", "share_of_atoms": 0.5, "formation_energy_eV_per_atom": -0.441, "structure_is_by_analogy": true}, {"formula": "Ir3Si2", "space_group": "P-3m1", "share_of_atoms": 0.312, "formation_energy_eV_per_atom": -0.68, "structure_is_by_analogy": true}, {"formula": "Ir", "share_of_atoms": 0.188}], "energy_above_that_mixture_meV_per_atom": 12}, "structure": {"cell": {"a": 5.287, "b": 10.19, "c": 4.093}, "sites": [["Ir", "2a", 0, 0, 0], ["Ir", "4g", 0.137, 0.2766, 0], ["Ir", "4h", 0.1633, 0.6069, 0.5], ["Ga", "4h", 0.1359, 0.8608, 0.5], ["Si", "2c", 0, 0.5, 0]], "relaxed_in": "r²SCAN", "before_relaxation": {"source": "a calculated one from the Alexandria database", "space_group": "Pbam", "cell": {"a": 5.339, "b": 10.278, "c": 4.131}, "sites": [["Ir", "2a", 0, 0, 0], ["Ir", "4g", 0.1375, 0.2762, 0], ["Ir", "4h", 0.1627, 0.6067, 0.5], ["Ga", "4h", 0.1352, 0.8606, 0.5], ["Si", "2c", 0, 0.5, 0]]}}, "notes_on_the_results": {"notes": ["The IrGa in the mixture lies 11 meV per atom below a measured form, which is in space group Pm-3m (COD 1523837).", "The relaxed crystal is itself among the listed phases, one from Alexandria.", "No lower state came from starting with parallel spins.", "Its electrons could fill whole bands, but these overlap the next by at least 1.55 eV."]}, "run_times": {"relaxation_and_ground_state": ["The learned potential PET-MAD, first guess at the structure, which DFT may not use (16 atoms): 17 s on 4 vCPUs (AMD EPYC).", "Our DFT code, r²SCAN single point, 2 runs (16 atoms): 22 s (168 k-points, light settings) and 30 s (48 k-points, spin-polarised) on 4 vCPUs (Intel Xeon).", "Our DFT code, r²SCAN single point, 3 runs (16 atoms): from 7 s to 21 s (both of those: 168 k-points, spin-polarised, light settings) on 16 vCPUs, summing to 36 s.", "Our DFT code, r²SCAN relaxation (16 atoms, 180 k-points, 4 steps): 16 s on 16 vCPUs (Intel Xeon).", "Our DFT code, r²SCAN single point with band energies (16 atoms, 210 k-points, bands at 197 k-points): 32 s on 16 vCPUs (Intel Xeon).", "Our DFT code, r²SCAN single point with density of states (16 atoms, 108 k-points, 864-point k-mesh for the density of states): 25 s on 16 vCPUs (Intel Xeon).", "Our DFT code, r²SCAN+SOC single point with density of states (16 atoms, 108 k-points, 864-point k-mesh for the density of states): 36 s on 16 vCPUs (AMD EPYC).", "Together these used 43 vCPU-minutes."]}}